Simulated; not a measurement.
{"formula": "K2PuCl6", "space_group": "P-1", "property": "phonon spectrum", "method": {"name": "harmonic phonons by finite displacements in r²SCAN+rVV10", "program": "Our DFT code for the forces and phonopy 4.13 for the dynamical matrices, with our own scripts for the force constants, their interpolation and the sums", "known_error": "In our tests of r²SCAN, 11 of 136 crystals with a measured structure had an imaginary mode, and in 7 crystals whose lowest mode was at 20i to 73i cm⁻¹, VASP's lay within 9 cm⁻¹ of it. Those tests had phonopy's usual interpolation, and not this one, which hasn't been tested against measurement. It's least sure for the softest sound waves, which it can make too stiff or too soft, above all in layers, chains or molecules."}, "notes": ["The force constants are from frozen waves at 8 distinct wavevectors, on a superlattice that is at least 14 Å across.", "The LO–TO splitting is from Born charges and ε∞ found by perturbation theory in our DFT code with PBEsol+U, on the crystal as relaxed in PBEsol+U, with a U of 4 eV on Pu, so the longitudinal modes and the highest frequency are less sure than the rest.", "The zone's boundary is listed only where a wave doubles the cell.", "A negative frequency is an imaginary one.", "Wavevectors q are in the reciprocal axes of the conventional cell.", "The vibrations are calculated without spin–orbit coupling, which can shift them with such heavy atoms.", "We haven't tested the vibrations of any compound of Np, Pu, Am or Cm against measurement.", "The remaining notes are on the crystal's structure and ground state.", "The crystal's structure is within 0.1 Å of space group C2/m.", "A real form can lie above another if it is made at high pressure or temperature. DFT can also misrank two forms, as r²SCAN puts rutile above anatase, and hcp Co above bcc.", "A partly filled 5f shell has several states in r²SCAN, and a calculation can end in one that is up to 0.1 eV per atom above the lowest, with another gap and another ranking of the magnetic orders. An order of the 5f electrons can distort a crystal far more here than it really does: in our tests it strained a cubic one by 3.5%.", "r²SCAN puts the filled 5f levels of plutonium too high and the empty ones too low, so the real gap may be much wider than r²SCAN's, as it was by 1.5 to 2 eV in our tests of three dioxides.", "r²SCAN+rVV10 can choose the wrong magnetic order, or give one to a crystal that really has none."], "caution": "Some of these results are doubtful; see the notes after them.", "values": {"has_imaginary_modes": true, "most_imaginary_frequency_cm-1": -40, "most_imaginary_at": "q = (0, 1/2, 1/2)", "highest_frequency_cm-1": 306, "optical_frequencies_at_gamma_cm-1": [8, 45, 52, 72, 82, 83, 83, 87, 97, 98, 101, 115, 116, 121, 128, 141, 143, 149, 245, 249, 267, 270, 277, 303], "frequencies_at_zone_boundary_cm-1": {"q = (0, 1/2, 1/2)": [-40, 24, 36, 46, 50, 59, 60, 66, 86, 86, 93, 99, 104, 110, 115, 119, 122, 138, 141, 142, 154, 242, 270, 271, 278, 284, 298], "q = (0, 1/2, 0)": [-12, 29, 36, 38, 52, 52, 62, 69, 78, 85, 88, 89, 100, 113, 118, 119, 122, 138, 143, 150, 150, 252, 258, 259, 269, 298, 300], "q = (1/2, 0, 1/2)": [6, 24, 26, 47, 51, 63, 72, 75, 84, 92, 93, 97, 102, 111, 116, 122, 125, 129, 138, 140, 145, 253, 259, 264, 265, 298, 298], "q = (1/2, 1/2, 0)": [8, 23, 28, 46, 49, 64, 72, 76, 84, 94, 94, 97, 102, 110, 115, 120, 127, 128, 137, 141, 145, 253, 259, 264, 265, 298, 298], "q = (0, 0, 1/2)": [11, 21, 31, 38, 44, 49, 54, 74, 76, 79, 88, 94, 105, 109, 114, 123, 125, 136, 140, 148, 161, 250, 257, 263, 264, 300, 306], "q = (1/2, 1/2, 1/2)": [26, 29, 35, 50, 51, 57, 60, 70, 77, 81, 101, 102, 107, 109, 118, 122, 126, 131, 139, 142, 145, 247, 271, 273, 275, 279, 297], "q = (1/2, 0, 0)": [28, 31, 34, 51, 52, 56, 57, 70, 78, 79, 101, 101, 105, 109, 116, 123, 127, 132, 139, 142, 145, 248, 271, 273, 274, 279, 297]}, "dispersion_cm-1": {"(ζ, 0, 0)": {"ζ = 0": [0, 0, 0, 8, 45, 59, 72, 82, 83, 83, 88, 97, 100, 101, 115, 120, 121, 128, 143, 149, 156, 245, 249, 269, 273, 296, 303], "ζ = 1/4*": [19, 24, 26, 37, 54, 57, 64, 72, 79, 81, 91, 98, 101, 109, 118, 120, 127, 131, 140, 145, 152, 248, 256, 270, 274, 289, 301], "ζ = 1/2": [28, 31, 34, 51, 52, 56, 57, 70, 78, 79, 101, 101, 105, 109, 116, 123, 127, 132, 139, 142, 145, 248, 271, 273, 274, 279, 297]}, "(0, ζ, 0)": {"ζ = 0": [0, 0, 0, 8, 45, 53, 72, 83, 83, 87, 88, 97, 99, 101, 115, 119, 123, 128, 143, 149, 156, 245, 249, 267, 276, 296, 303], "ζ = 1/4*": [3, 19, 25, 34, 47, 57, 59, 75, 82, 84, 90, 94, 96, 112, 113, 120, 125, 134, 142, 146, 156, 248, 253, 264, 274, 296, 302], "ζ = 1/2": [-12, 29, 36, 38, 52, 52, 62, 69, 78, 85, 88, 89, 100, 113, 118, 119, 122, 138, 143, 150, 150, 252, 258, 259, 269, 298, 300]}, "(0, 0, ζ)": {"ζ = 0": [0, 0, 0, 8, 45, 52, 72, 83, 83, 83, 87, 98, 101, 102, 115, 116, 122, 128, 143, 149, 162, 245, 249, 267, 270, 303, 303], "ζ = 1/4*": [10, 16, 23, 33, 34, 62, 66, 70, 78, 81, 87, 94, 101, 109, 114, 122, 126, 129, 144, 147, 162, 247, 253, 265, 268, 301, 305], "ζ = 1/2": [11, 21, 31, 38, 44, 49, 54, 74, 76, 79, 88, 94, 105, 109, 114, 123, 125, 136, 140, 148, 161, 250, 257, 263, 264, 300, 306]}}, "density_of_states": {"bin_width_cm-1": 20, "percent_of_modes": [2, 9, 9, 10, 12, 12, 13, 9, 0, 0, 0, 0, 7, 8, 6, 1], "percent_imaginary": 0.8}, "mean_frequency_cm-1": null, "zero_point_energy_meV_per_atom": null, "vibrational_entropy_J_per_K_mol_atoms": null, "isochoric_heat_capacity_J_per_K_mol_atoms": null}, "structure": {"cell": {"a": 7.044, "b": 7.065, "c": 7.301, "alpha": 90.16, "beta": 118.62, "gamma": 119.75}, "sites": [["K", "2i", 0.487, 0.2503, 0.7214], ["Pu", "1a", 0, 0, 0], ["Cl", "2i", 0.0047, 0.802, 0.7042], ["Cl", "2i", 0.0826, 0.337, 0.8374], ["Cl", "2i", 0.4979, 0.2024, 0.2909]], "relaxed_in": "r²SCAN+rVV10", "starting_structure": "a measured one from the Crystallography Open Database"}, "ground_state": {"method": "r²SCAN+rVV10", "program": "our DFT code", "energy_above_hull_meV_per_atom": 9, "magnetic_order": "ferromagnetic", "kind_of_order_is_decided_in_this_method": false}, "notes_on_the_results": {"notes": ["For the interpolation, each force constant, apart from the dipoles' part, which is summed by Ewald's method, is shared among its pair's periodic images, with weights that fall as the seventh power of their distance, and the shares are then adjusted to meet Born and Huang's conditions of rotational invariance and zero stress. That leaves the modes at the superlattice's own wavevectors as they were calculated.", "There are imaginary modes at 2 of the 8 wavevectors that were calculated. The lowest calculated mode is 40i cm⁻¹ at q = (0, 1/2, 1/2). It has 64% of its kinetic energy on Cl and 36% on K. So the crystal would distort at 0 K, unless zero-point motion prevents it. Heat can make such a structure stable, which harmonic phonons can't show.", "The optical frequencies at Γ are without the shift of the longitudinal modes, which takes none above the highest.", "The sums over the modes don't count as values, since they need every mode to be real. With every imaginary mode, which is 0.8% of all, taken as a real one of the same size, the sums over the zone give a mean frequency of 129 cm⁻¹, a zero-point energy of 24.1 meV per atom, and at 298 K an entropy of 43.4 and a heat capacity of 23.9 J/(K·mol of atoms). The lowest gap in the spectrum runs from 164 to 242 cm⁻¹.", "The forces are those of its calculated ferromagnetic order at 0 K.", "The dispersion's lines are in the reciprocal axes of the conventional cell, and run from Γ up to the wave that doubles the primitive cell. A point with * is interpolated, which is least sure for the lowest branches, and can make a real mode imaginary, or an imaginary one real. At ζ = 0 the longitudinal modes have their shift for that direction.", "The remaining notes are on the crystal's structure and ground state.", "Its volume ends 6% smaller than in the measured structure from which it began, which is beyond the usual error.", "The crystal's relaxation began in space group C2/m with 9 atoms in the primitive cell, and didn't keep that symmetry.", "The crystal lies 9 meV per atom above another structure of this formula, one from Alexandria in space group P2_1/c.", "The ground state's moments on plutonium are the spins alone, without the orbital moments that spin–orbit coupling brings. The real moments on plutonium, and their order, may be quite different, or they may vanish.", "The magnetic order is undecided, since the lowest states are too close to rank with confidence. The spins lie 7.1 Å or more apart and hardly couple, so they would be paramagnetic at all but the lowest temperatures.", "The gap depends on the order: in r²SCAN+rVV10 and on the same k-points, another state, with opposed spins and no net moment, has a gap that is 0.06 eV wider."]}, "run_times": {"this_property": ["Our DFT code, r²SCAN+rVV10 single point, 136 runs (spin-polarised): from 2.8 min (9 atoms, 192 k-points) to 12 min (18 atoms, 96 k-points) on 16 vCPUs (AMD EPYC), summing to 18 h.", "Our DFT code, PBEsol+U single point, 4 runs (18 atoms, spin-polarised): from 17 s (12 k-points, light settings) to 60 s (24 k-points) on 4 vCPUs (AMD EPYC), summing to 2.4 min.", "Our DFT code, PBEsol+U single point, 2 runs (spin-polarised): 25 s (9 atoms, 150 k-points) and 59 s (18 atoms, 90 k-points) on 16 vCPUs (AMD EPYC).", "Our DFT code, PBEsol+U search for the lowest filling of the orbitals, 2 runs (18 atoms, 4 k-points, spin-polarised, light settings): 16 s to 3.5 min each on 4 vCPUs (AMD EPYC).", "Our DFT code, PBEsol+U relaxation (18 atoms, 24 k-points, spin-polarised, 16 steps): 3.1 min on 16 vCPUs (AMD EPYC).", "Our DFT code, PBEsol+U single point with band energies, 2 runs (9 atoms, 150 k-points, spin-polarised): 19 s (bands at 14 k-points) and 29 s (bands at 115 k-points) on 16 vCPUs (AMD EPYC).", "Our DFT code, PBEsol+U DFPT permittivity and Born charges with their ground state (9 atoms, 4×4×4 k-mesh, spin-polarised): 1.9 min on 16 vCPUs (AMD EPYC).", "phonopy, phonon spectrum and thermal properties from given force constants (9 atoms): 3 s on 4 vCPUs (AMD EPYC).", "phonopy, phonon spectrum and thermal properties from given force constants (9 atoms): 22 s on 1 vCPU (Intel Xeon).", "phonopy, phonon density of states from given force constants (9 atoms): 7 s on 1 vCPU (Intel Xeon).", "phonopy, phonon dispersion from given force constants (9 atoms): 1 s on 1 vCPU (Intel Xeon).", "Together these used 295 vCPU-hours."]}}